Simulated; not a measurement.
{"material": "amorphous SiO₂/largely crystalline HfO₂ with an oxide layer of 75% Lu and 25% V", "family": "dipole layers between amorphous silica and largely crystalline hafnia", "design": {"dopant": "Lu", "codopant": "V", "share": 25}, "added_cations_1e14_per_cm2": {"Lu": 5.44, "V": 1.81}, "method": "Learned potentials made this structure. NEP89 quenched the two films, and PET-MAD relaxed them, and then, with every mass set to 25 u, melted the middle of the stack at 5000 K, held it at 3200 K for 4.5 ps, cooled it to 1400 K in 9 ps and then to 100 K, and relaxed it. r²SCAN at 500 eV (PAW, Γ point, dipole correction) then relaxed it for up to 12 steps, towards 0.12 eV/Å. Atoms tagged 0 stayed where the potentials put them, and those tagged 2 moved as one body. The undoped stacks' and crystalline oxides' values were calculated beforehand in the DFT code, with the same PAW files. A threshold shift is the vacuum step of a blank, which is the same stack with a layer of HfO₂, less this stack's.", "check_against_measurements": "This method missed its check: for six elements, differences between mean shifts were 0.32 V off, where 0.25 was allowed and predicting no change gives 0.44. That supports a large change's direction, and not its size. The other quantities are unchecked. No measured shift was compared for Lu. No measured shift was compared for V.", "limits": "There is no silicon channel, gate metal or fixed charge, and the layer was put at the interface by hand. The potentials have no explicit long-range electrostatics. PET-MAD's energies favour large dipoles more than r²SCAN's do, so it probably exaggerates differences between layers. The slab's free faces can set its gap. The melt's height is fixed by an assumed volume for each oxide, which the added thickness mostly repeats.", "note": "This is one small glass. Its step scatters from glass to glass by 0.6 to 1.2 V, depending on the layer, so only the mean of many is a prediction. A state's shares are as the DFT code divides it among the atoms, and another division would give other shares.", "zero_of_the_shifts": "The blank only adds HfO₂ to HfO₂, which should shift nothing, yet its vacuum step lies 0.26 ± 0.05 V from that of the stack with no layer, for an unknown cause. So the zero of these shifts is unsure by about that much, and those from the blank were mostly more negative than the measured ones. This layer's mean shift is negative from the blank and positive from the stack with no layer, so the calculation doesn't show which way it moves a threshold.", "threshold_shift_of_all_cells_V": {"mean": -0.107, "standard_error": 0.081, "cells": 127, "mean_from_the_stack_with_no_layer": 0.166}, "r2SCAN": {"vacuum_step_hafnia_less_silica_eV": -2.103, "slab_gap_eV": 2.772, "highest_filled_state_shares": {"O": 0.91, "Si": 0.02, "Hf": 0.0, "Lu": 0.07, "V": 0.0}, "lowest_empty_state_shares": {"O": 0.29, "Si": 0.01, "Hf": 0.04, "Lu": 0.0, "V": 0.67}, "threshold_shift_V": 0.198, "largest_force_left_eV_per_angstrom": 0.05, "dopants": {"Lu": {"effective_coordination_number": 4.49, "oxygen_bond_angstrom": 2.158, "share_of_its_oxygens_on_Si": 0.33, "share_of_its_oxygens_on_Hf": 0.57}, "V": {"effective_coordination_number": 3.92, "oxygen_bond_angstrom": 1.723, "share_of_its_oxygens_on_Si": 0.12, "share_of_its_oxygens_on_Hf": 0.75}}, "Si_O_Si_bridges": 44, "oxygens_on_one_Si": 8, "O_O_bonds": 0}, "structure_from_the_learned_potentials": {"cell_angstrom": [10.5, 10.5, 29.0], "elements": "O O O O O Si O Si O O O O Si O Si O Si O Si O O O O Si O Si Si Si O Si O O O Si O Si Si O Si Si O O Si O O Si O Si O O O O O O O Si Si O O O O Si O O O O O O Si O O Si O Hf O O O O Hf Hf O O Hf O O Hf O O Hf O Hf O O O O O Hf O Hf O O O O O O O Hf O O O Hf Hf Hf O O Hf O Hf Hf O O O Hf Hf Hf O O O O O O Hf Hf Hf O O Hf O O O O O O Hf Lu O O Lu O O Lu O O Lu Lu O V O Lu O O O O O O V", "tags": "0001011101010110011000000001011011100000001011011100110001011111101111011222212112112211212122221211222212212112211212122211112221121112111112121111111111111111111111", "positions_angstrom": [[1.98, 3.914, 7.842], [7.871, 2.614, 7.959], [5.545, 5.747, 6.464], [4.613, 7.548, 9.687], [4.013, 0.08, 5.883], [1.746, 0.683, 12.147], [3.373, 4.673, 10.515], [0.326, 5.07, 11.665], [9.98, 6.447, 5.082], [7.483, 4.118, 12.164], [4.756, 4.007, 8.231], [5.974, 0.73, 12.26], [0.583, 4.335, 8.571], [6.73, 9.065, 10.191], [3.88, 8.169, 10.994], [0.914, 9.46, 8.821], [7.845, 2.907, 6.344], [8.461, 1.794, 13.296], [2.122, 10.395, 9.441], [8.814, 4.104, 5.823], [8.344, 1.584, 5.509], [6.611, 7.559, 8.141], [1.002, 4.284, 5.428], [5.262, 9.753, 6.5], [1.362, 9.98, 6.307], [8.335, 0.04, 6.031], [10.143, 5.045, 5.922], [8.586, 2.9, 12.11], [5.351, 8.254, 5.876], [4.943, 4.246, 13.962], [1.067, 9.744, 12.519], [2.798, 0.661, 8.135], [9.987, 3.75, 12.134], [6.735, 8.22, 11.597], [4.732, 2.439, 10.536], [9.176, 7.733, 5.72], [5.084, 4.227, 6.662], [10.095, 8.07, 7.017], [2.203, 3.553, 6.254], [0.196, 9.522, 7.372], [6.27, 3.27, 6.094], [4.989, 9.603, 8.086], [4.722, 1.698, 12.031], [9.394, 0.018, 7.286], [8.465, 2.198, 10.617], [4.651, 3.922, 9.851], [2.123, 1.965, 5.948], [3.143, 5.493, 11.9], [7.769, 8.874, 12.688], [7.303, 6.706, 11.324], [6.756, 10.362, 6.371], [8.835, 9.25, 5.102], [2.875, 7.079, 11.612], [5.146, 8.342, 12.057], [10.26, 2.956, 8.744], [2.582, 0.539, 6.536], [6.294, 7.138, 6.593], [3.12, 9.449, 10.343], [7.734, 7.048, 5.912], [4.406, 5.385, 12.919], [8.358, 4.626, 9.743], [7.291, 5.138, 10.9], [0.008, 7.875, 17.954], [10.149, 6.416, 12.237], [1.528, 0.937, 10.515], [10.331, 5.324, 7.524], [5.856, 4.871, 10.295], [0.673, 5.029, 10.053], [8.714, 3.069, 9.269], [3.375, 0.848, 12.308], [3.7, 4.014, 5.845], [5.731, 8.522, 9.038], [6.961, 7.748, 18.3], [1.765, 7.473, 22.391], [5.262, 0.79, 23.918], [0.014, 1.104, 22.092], [5.261, 3.598, 23.856], [1.581, 7.791, 20.258], [8.765, 2.223, 22.386], [0.428, 9.227, 16.125], [7.193, 5.208, 18.338], [1.762, 0.791, 23.913], [3.555, 3.603, 19.766], [5.318, 9.701, 15.157], [5.266, 8.851, 23.864], [5.266, 7.474, 22.395], [3.391, 7.278, 18.608], [10.5, 2.458, 18.271], [3.515, 10.139, 23.49], [1.881, 10.189, 19.379], [0.016, 10.141, 23.488], [4.159, 4.499, 17.846], [3.514, 1.105, 22.098], [8.765, 6.038, 23.916], [5.26, 6.037, 23.918], [7.018, 8.882, 21.913], [1.55, 1.234, 17.933], [0.014, 6.357, 22.096], [5.355, 1.092, 18.333], [5.198, 4.98, 20.017], [1.763, 6.037, 23.911], [3.514, 6.358, 22.096], [1.761, 3.598, 23.851], [7.014, 6.358, 22.103], [2.1, 2.891, 16.674], [3.508, 3.627, 21.901], [0.012, 4.887, 23.48], [5.185, 10.25, 19.99], [0.014, 8.878, 21.91], [3.448, 1.939, 18.565], [0.178, 3.696, 19.836], [3.51, 4.887, 23.482], [5.263, 2.223, 22.389], [8.788, 10.288, 20.144], [10.051, 5.429, 19.054], [7.016, 10.14, 23.494], [5.384, 2.4, 20.141], [1.763, 2.222, 22.382], [6.997, 9.156, 19.792], [1.768, 8.849, 23.86], [8.763, 3.599, 23.854], [0.009, 3.628, 21.897], [1.532, 6.425, 18.476], [5.294, 6.467, 18.511], [10.489, 9.14, 19.738], [1.253, 0.584, 16.061], [7.012, 3.632, 21.903], [7.014, 1.108, 22.104], [8.766, 8.85, 23.868], [0.127, 7.67, 14.855], [4.221, 9.843, 17.747], [7.012, 4.888, 23.487], [6.86, 3.766, 19.77], [3.522, 9.013, 19.737], [7.029, 10.459, 18.193], [8.769, 0.792, 23.915], [8.7, 6.681, 18.226], [1.752, 2.461, 20.312], [1.965, 4.86, 19.654], [8.814, 5.997, 16.356], [8.821, 7.745, 20.137], [3.523, 8.881, 21.908], [4.868, 2.082, 16.458], [8.766, 7.477, 22.396], [7.045, 0.053, 13.81], [10.291, 10.332, 17.964], [4.948, 7.352, 16.583], [10.34, 1.672, 14.625], [2.545, 8.746, 15.953], [9.543, 3.544, 15.417], [8.718, 1.206, 18.598], [1.744, 4.946, 12.528], [3.713, 4.208, 15.076], [0.077, 5.521, 15.21], [10.05, 8.419, 12.99], [4.87, 2.852, 13.173], [3.704, 3.34, 16.554], [7.026, 2.596, 18.067], [7.694, 4.149, 16.254], [1.412, 5.698, 16.72], [8.732, 2.817, 20.206], [5.318, 7.71, 20.212], [1.086, 1.805, 13.067], [9.504, 10.112, 14.916], [6.276, 4.485, 14.813], [4.264, 8.877, 16.216]]}, "structure_after_r2SCAN": {"cell_angstrom": [10.5, 10.5, 29.0], "elements": "O O O O O Si O Si O O O O Si O Si O Si O Si O O O O Si O Si Si Si O Si O O O Si O Si Si O Si Si O O Si O O Si O Si O O O O O O O Si Si O O O O Si O O O O O O Si O O Si O Hf O O O O Hf Hf O O Hf O O Hf O O Hf O Hf O O O O O Hf O Hf O O O O O O O Hf O O O Hf Hf Hf O O Hf O Hf Hf O O O Hf Hf Hf O O O O O O Hf Hf Hf O O Hf O O O O O O Hf Lu O O Lu O O Lu O O Lu Lu O V O Lu O O O O O O V", "tags": "0001011101010110011000000001011011100000001011011100110001011111101111011222212112112211212122221211222212212112211212122211112221121112111112121111111111111111111111", "positions_angstrom": [[1.98, 3.914, 7.842], [7.871, 2.614, 7.959], [5.545, 5.747, 6.464], [4.595, 7.565, 9.674], [4.013, 0.08, 5.883], [1.763, 0.8, 12.083], [3.312, 4.709, 10.403], [0.326, 5.08, 11.63], [9.98, 6.447, 5.082], [7.454, 4.228, 12.105], [4.756, 4.007, 8.231], [6.006, 0.805, 12.187], [0.583, 4.335, 8.571], [6.701, 9.111, 10.167], [3.852, 8.209, 10.963], [0.914, 9.46, 8.821], [7.845, 2.907, 6.344], [8.402, 1.945, 13.253], [2.114, 10.419, 9.425], [8.814, 4.104, 5.823], [8.344, 1.584, 5.509], [6.611, 7.559, 8.141], [1.002, 4.284, 5.428], [5.262, 9.753, 6.5], [1.362, 9.98, 6.307], [8.335, 0.04, 6.031], [10.143, 5.045, 5.922], [8.523, 2.999, 12.043], [5.351, 8.254, 5.876], [4.922, 4.391, 13.749], [1.053, 9.877, 12.456], [2.798, 0.661, 8.135], [9.954, 3.794, 12.087], [6.695, 8.271, 11.566], [4.719, 2.479, 10.488], [9.176, 7.733, 5.72], [5.084, 4.227, 6.662], [10.095, 8.07, 7.017], [2.203, 3.553, 6.254], [0.196, 9.522, 7.372], [6.27, 3.27, 6.094], [4.989, 9.603, 8.086], [4.738, 1.747, 11.974], [9.394, 0.018, 7.286], [8.425, 2.248, 10.589], [4.629, 3.958, 9.825], [2.123, 1.965, 5.948], [3.104, 5.557, 11.762], [7.749, 8.942, 12.622], [7.31, 6.777, 11.261], [6.756, 10.362, 6.371], [8.835, 9.25, 5.102], [2.785, 7.138, 11.516], [5.112, 8.361, 12.034], [10.26, 2.956, 8.744], [2.582, 0.539, 6.536], [6.294, 7.138, 6.593], [3.119, 9.502, 10.334], [7.734, 7.048, 5.912], [4.436, 5.506, 12.676], [8.329, 4.667, 9.684], [7.257, 5.214, 10.819], [-0.092, 8.215, 17.595], [10.167, 6.403, 12.303], [1.532, 1.01, 10.454], [10.331, 5.324, 7.524], [5.81, 4.944, 10.262], [0.64, 5.084, 10.029], [8.705, 3.103, 9.241], [3.387, 0.911, 12.272], [3.7, 4.014, 5.845], [5.721, 8.524, 9.023], [6.858, 8.084, 17.914], [1.648, 7.834, 22.01], [5.146, 1.151, 23.538], [-0.102, 1.464, 21.711], [5.145, 3.958, 23.476], [1.465, 8.12, 19.892], [8.649, 2.584, 22.005], [0.347, 9.515, 15.835], [7.11, 5.549, 18.016], [1.646, 1.151, 23.533], [3.446, 3.944, 19.388], [5.244, 9.939, 14.883], [5.149, 9.211, 23.484], [5.149, 7.835, 22.014], [3.286, 7.582, 18.258], [10.358, 2.807, 17.902], [3.399, 10.499, 23.109], [1.784, 10.512, 19.06], [-0.1, 10.501, 23.107], [4.076, 4.776, 17.5], [3.397, 1.465, 21.718], [8.648, 6.398, 23.535], [5.143, 6.397, 23.537], [6.902, 9.243, 21.532], [1.433, 1.569, 17.652], [-0.102, 6.717, 21.715], [5.24, 1.399, 17.966], [5.084, 5.31, 19.667], [1.646, 6.397, 23.531], [3.397, 6.718, 21.715], [1.644, 3.958, 23.47], [6.897, 6.719, 21.722], [1.948, 3.192, 16.349], [3.391, 3.987, 21.52], [-0.105, 5.247, 23.1], [5.081, 10.579, 19.628], [-0.103, 9.238, 21.529], [3.343, 2.262, 18.216], [0.055, 4.047, 19.452], [3.394, 5.248, 23.101], [5.146, 2.583, 22.008], [8.656, 10.623, 19.8], [9.944, 5.783, 18.69], [6.899, 10.501, 23.113], [5.274, 2.73, 19.773], [1.646, 2.583, 22.002], [6.885, 9.484, 19.412], [1.651, 9.209, 23.479], [8.646, 3.959, 23.474], [-0.107, 3.989, 21.517], [1.425, 6.746, 18.084], [5.199, 6.785, 18.145], [10.377, 9.469, 19.39], [1.229, 0.842, 15.811], [6.896, 3.992, 21.522], [6.898, 1.468, 21.724], [8.649, 9.21, 23.487], [0.006, 7.959, 14.6], [4.111, 10.113, 17.408], [6.896, 5.248, 23.106], [6.737, 4.095, 19.406], [3.417, 9.325, 19.361], [6.921, 10.783, 17.804], [8.652, 1.152, 23.535], [8.599, 7.025, 17.835], [1.618, 2.788, 19.921], [1.85, 5.174, 19.25], [8.738, 6.305, 16.005], [8.708, 8.081, 19.768], [3.406, 9.241, 21.528], [4.73, 2.307, 16.117], [8.649, 7.837, 22.015], [7.106, 0.161, 13.76], [10.192, 10.674, 17.667], [4.839, 7.584, 16.238], [10.304, 1.958, 14.469], [2.466, 9.006, 15.577], [9.491, 3.846, 15.148], [8.606, 1.534, 18.251], [1.752, 4.969, 12.46], [3.628, 4.442, 14.789], [-0.004, 5.794, 14.802], [10.008, 8.531, 12.701], [4.875, 2.948, 13.071], [3.577, 3.58, 16.252], [6.916, 2.927, 17.697], [7.662, 4.432, 16.003], [1.34, 6.019, 16.344], [8.611, 3.152, 19.848], [5.218, 8.043, 19.841], [1.11, 1.961, 12.947], [9.36, 10.418, 14.789], [6.213, 4.709, 14.614], [4.158, 9.12, 15.893]]}, "run_times": ["melt and quench of 2 cells with the learned potential PET-MAD, 64 runs (166 atoms): 2,154 to 5,784 s each on 4 vCPUs (AMD EPYC, Intel Xeon).", "r²SCAN relaxation, 128 runs (166 atoms): 105 to 1,331 s each on 16 vCPUs (AMD EPYC, Intel Xeon).", "HSE06 single point, 4 runs (166 atoms): 448 to 877 s each on 16 vCPUs (AMD EPYC, Intel Xeon)."]}